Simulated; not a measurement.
{"formula": "NiFe2O4", "space_group": "Imma", "property": "infrared spectrum", "method": {"name": "r²SCAN+U (U = 2.4 eV on Ni and 2.5 eV on Fe), from the harmonic vibrations at Γ and the Born charges, with those charges from Berry phases, and with the electronic permittivity in HSE06", "program": "dft", "known_error": "In our tests of r²SCAN on 200 measured infrared and Raman lines of 41 crystals, half of the frequencies were within 1.6% and nine in ten within 7%, soft ones worst, but no intensity was compared with a measurement; none of those tests was on a magnet."}, "notes": ["In our tests HSE06's electronic permittivity was 5% below the measured one in MnO, and 7 to 25% below PBEsol+U's in four oxides.", "By symmetry, the optical modes are 5Ag + 2B1g + 4B2g + 4B3g, seen in Raman spectra alone; 8B1u + 6B2u + 6B3u, seen in infrared spectra alone; and 4Au, seen in neither.", "Only a few kinds of bond are examined in naming a mode's motion, so it may also stretch others.", "The lines are at their harmonic, transverse frequencies. Stability away from Γ wasn't calculated. Intensities are areas, averaged over directions and for a mole of the formula as it's written. A relative one has the largest as 100, and is null where symmetry forbids the line. Brackets give the direction of the field that is absorbed. Only the main shares of the kinetic energy are given.", "The remaining notes are on the crystal's structure and ground state.", "In our tests on oxides, the gap in r²SCAN with a U missed measured ones by 0.5 eV on average, and was about as often too wide as too narrow.", "r²SCAN+U can choose the wrong magnetic order, or give one to a crystal that really has none."], "caution": "Some of these results are doubtful; see the notes after them.", "values": {"infrared_active_lines": 20, "strongest_line_cm-1": 543, "its_intensity_km_per_mol": 920, "total_intensity_km_per_mol": 5519, "highest_polar_longitudinal_frequency_cm-1": 707, "lines": [{"frequency_cm-1": 149, "symmetry": "Au", "relative_intensity": null, "raman_active": false, "kinetic_energy": "Fe 67%, Ni 24%"}, {"frequency_cm-1": 151, "symmetry": "B3u (∥ a)", "relative_intensity": 2, "raman_active": false, "kinetic_energy": "Fe 67%, Ni 25%"}, {"frequency_cm-1": 159, "symmetry": "B2u (∥ b)", "relative_intensity": 1, "raman_active": false, "kinetic_energy": "Ni 67%, Fe 22%"}, {"frequency_cm-1": 173, "symmetry": "B3u (∥ a)", "relative_intensity": 3, "raman_active": false, "kinetic_energy": "Fe 89%"}, {"frequency_cm-1": 184, "symmetry": "B2u (∥ b)", "relative_intensity": 3, "raman_active": false, "kinetic_energy": "Ni 51%, Fe 31%, O 18%"}, {"frequency_cm-1": 198, "symmetry": "B1u (∥ c)", "relative_intensity": 0, "raman_active": false, "kinetic_energy": "Fe 52%, Ni 34%"}, {"frequency_cm-1": 208, "symmetry": "B2g", "relative_intensity": null, "raman_active": true, "kinetic_energy": "Fe 77%, O 23%"}, {"frequency_cm-1": 214, "symmetry": "Ag", "relative_intensity": null, "raman_active": true, "kinetic_energy": "Fe 78%, O 22%"}, {"frequency_cm-1": 219, "symmetry": "Au", "relative_intensity": null, "raman_active": false, "kinetic_energy": "Ni 66%, Fe 30%"}, {"frequency_cm-1": 220, "symmetry": "B3g", "relative_intensity": null, "raman_active": true, "kinetic_energy": "Fe 79%, O 21%"}, {"frequency_cm-1": 228, "symmetry": "B1u (∥ c)", "relative_intensity": 6, "raman_active": false, "kinetic_energy": "Ni 59%, Fe 39%"}, {"frequency_cm-1": 315, "symmetry": "B3g", "relative_intensity": null, "raman_active": true, "kinetic_energy": "O 99%"}, {"frequency_cm-1": 324, "symmetry": "B1g", "relative_intensity": null, "raman_active": true, "kinetic_energy": "O 100%"}, {"frequency_cm-1": 332, "symmetry": "B3u (∥ a)", "relative_intensity": 58, "raman_active": false, "kinetic_energy": "Ni 40%, O 36%, Fe 23%"}, {"frequency_cm-1": 332, "symmetry": "B2g", "relative_intensity": null, "raman_active": true, "kinetic_energy": "O 99%", "motion": "stretches Fe–O"}, {"frequency_cm-1": 337, "symmetry": "B1g", "relative_intensity": null, "raman_active": true, "kinetic_energy": "O 100%", "motion": "stretches Fe–O"}, {"frequency_cm-1": 339, "symmetry": "Ag", "relative_intensity": null, "raman_active": true, "kinetic_energy": "O 98%"}, {"frequency_cm-1": 347, "symmetry": "B1u (∥ c)", "relative_intensity": 0, "raman_active": false, "kinetic_energy": "Ni 52%, Fe 45%"}, {"frequency_cm-1": 348, "symmetry": "B2u (∥ b)", "relative_intensity": 0, "raman_active": false, "kinetic_energy": "Fe 66%, Ni 28%"}, {"frequency_cm-1": 351, "symmetry": "B3u (∥ a)", "relative_intensity": 62, "raman_active": false, "kinetic_energy": "O 53%, Fe 39%", "motion": "stretches Fe–O"}, {"frequency_cm-1": 367, "symmetry": "B1u (∥ c)", "relative_intensity": 70, "raman_active": false, "kinetic_energy": "O 52%, Ni 26%, Fe 22%"}, {"frequency_cm-1": 371, "symmetry": "B2u (∥ b)", "relative_intensity": 76, "raman_active": false, "kinetic_energy": "O 68%, Ni 18%"}, {"frequency_cm-1": 379, "symmetry": "B1u (∥ c)", "relative_intensity": 29, "raman_active": false, "kinetic_energy": "Fe 78%, O 21%"}, {"frequency_cm-1": 384, "symmetry": "Au", "relative_intensity": null, "raman_active": false, "kinetic_energy": "O 89%"}, {"frequency_cm-1": 395, "symmetry": "B2u (∥ b)", "relative_intensity": 3, "raman_active": false, "kinetic_energy": "O 84%"}, {"frequency_cm-1": 404, "symmetry": "B3u (∥ a)", "relative_intensity": 7, "raman_active": false, "kinetic_energy": "O 79%, Fe 21%", "motion": "stretches Fe–O"}, {"frequency_cm-1": 469, "symmetry": "B3g", "relative_intensity": null, "raman_active": true, "kinetic_energy": "O 90%"}, {"frequency_cm-1": 472, "symmetry": "Au", "relative_intensity": null, "raman_active": false, "kinetic_energy": "O 99%"}, {"frequency_cm-1": 477, "symmetry": "B1u (∥ c)", "relative_intensity": 1, "raman_active": false, "kinetic_energy": "O 98%"}, {"frequency_cm-1": 481, "symmetry": "Ag", "relative_intensity": null, "raman_active": true, "kinetic_energy": "O 89%"}, {"frequency_cm-1": 489, "symmetry": "B2g", "relative_intensity": null, "raman_active": true, "kinetic_energy": "O 86%", "motion": "stretches Fe–O"}, {"frequency_cm-1": 543, "symmetry": "B2u (∥ b)", "relative_intensity": 100, "raman_active": false, "kinetic_energy": "O 86%", "motion": "stretches Fe–O"}, {"frequency_cm-1": 558, "symmetry": "B1u (∥ c)", "relative_intensity": 95, "raman_active": false, "kinetic_energy": "O 86%", "motion": "stretches Fe–O"}, {"frequency_cm-1": 565, "symmetry": "B3g", "relative_intensity": null, "raman_active": true, "kinetic_energy": "O 90%", "motion": "stretches Fe–O"}, {"frequency_cm-1": 571, "symmetry": "B3u (∥ a)", "relative_intensity": 80, "raman_active": false, "kinetic_energy": "O 86%", "motion": "stretches Fe–O"}, {"frequency_cm-1": 580, "symmetry": "Ag", "relative_intensity": null, "raman_active": true, "kinetic_energy": "O 91%", "motion": "stretches Fe–O"}, {"frequency_cm-1": 603, "symmetry": "B2g", "relative_intensity": null, "raman_active": true, "kinetic_energy": "O 92%", "motion": "stretches Fe–O"}, {"frequency_cm-1": 680, "symmetry": "B1u (∥ c)", "relative_intensity": 2, "raman_active": false, "kinetic_energy": "O 98%", "motion": "stretches Fe–O"}, {"frequency_cm-1": 701, "symmetry": "Ag", "relative_intensity": null, "raman_active": true, "kinetic_energy": "O 100%", "motion": "stretches Fe–O"}]}, "structure": {"cell": {"a": 5.931, "b": 5.904, "c": 8.333}, "sites": [["Ni", "4a", 0, 0, 0], ["Fe", "4c", 0.25, 0.25, 0.25], ["Fe", "4e", 0, 0.25, 0.6211], ["O", "8h", 0, 0.0145, 0.2481], ["O", "8i", 0.2411, 0.25, 0.0095]], "relaxed_in": "r²SCAN+U (U = 2.4 eV on Ni and 2.5 eV on Fe)", "starting_structure": "a calculated one from the Materials Project"}, "ground_state": {"method": "r²SCAN+U", "program": "dft", "energy_above_hull_meV_per_atom": 0, "magnetic_order": "ferrimagnetic"}, "notes_on_the_results": {"notes": ["The second strongest line, at 558 cm⁻¹, is 95% as strong as the strongest, so a small error could make them change places.", "The Born charges, as means over directions and each element's atoms, are 1.95 for Ni, 3.53 for Fe and −2.25 for O. A line's dipole needn't follow from the mean Born charges, since their principal values run from −3.12 to −1.55 for O."]}, "run_times": {"this_property": ["r²SCAN+U finite-difference Γ-point phonons with their ground state (14 atoms, 5×5×5 k-mesh, spin-polarised): 49 s on one H100 GPU.", "r²SCAN+U single point with Berry-phase polarisation, 12 runs (14 atoms, 5×5×5 k-mesh, spin-polarised): 46 s to 3.5 min each on 4 vCPUs, summing to 27 min.", "r²SCAN+U single point with Berry-phase polarisation, 5 runs (14 atoms, 5×5×5 k-mesh, spin-polarised): 37 to 95 s each on 16 vCPUs, summing to 5.2 min.", "HSE06 single point (14 atoms, 3×3×3 k-mesh, spin-polarised): 17 s on 16 vCPUs (Intel Xeon).", "HSE06 DFPT permittivity and Born charges with their ground state (14 atoms, 3×3×3 k-mesh, 6×6×6 k-mesh for the field's response in a reduced basis, 2×2×2 k-mesh for the exact exchange in that response, spin-polarised): 56 min on 16 vCPUs (AMD EPYC).", "Together these used 18 vCPU-hours and 49 s of an H100."]}}